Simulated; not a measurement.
{"formula": "CuScSnTe3", "space_group": "C2/m", "property": "Bader charges", "method": {"name": "r²SCAN+rVV10, with Bader's analysis of the density", "program": "our DFT code", "known_error": "In our tests on over 100 crystals, our DFT code's and VASP's mean charges of an element differed by 0.01 e in the median, and by about 0.3 e at most, in perchlorates, where our DFT code's match a calculation with all the electrons."}, "notes": ["Sites are numbered by element in the order of the structure's list, and are given only where an element's atoms differ by 0.05 e or more.", "A Bader charge is not an oxidation state: in a salt it's usually smaller, and in an alloy it also counts how the atoms share the space.", "Our own script averages the atoms' charges, and gives any maximum of the density on a bond between two like atoms of a non-metal or metalloid to those atoms.", "The values leave out spin–orbit coupling.", "The remaining notes are on the crystal's structure and ground state.", "r²SCAN+rVV10 puts Cu's and Ag's filled d levels too high, so such a compound's gap is typically 0.6 to 1.1 eV too narrow, and can close."], "values": {"mean_charges_e": {"Cu": 0.21, "Sc": 1.66, "Sn": 0.79, "Te": -0.89}, "charges_of_unlike_sites_e": {"Te1": -0.67, "Te2": -0.88, "Te3": -1.02, "Te4": -0.87}, "mean_basin_volumes_Å3": {"Cu": 16.8, "Sc": 11.9, "Sn": 24.4, "Te": 36.2}}, "structure": {"cell": {"a": 19.02, "b": 4.162, "c": 8.373, "beta": 102.24}, "sites": [["Cu", "4i", 0.0441, 0, 0.705], ["Sc", "4i", 0.3405, 0, 0.4152], ["Sn", "4i", 0.3753, 0, 0.9277], ["Te", "2a", 0, 0, 0], ["Te", "2d", 0, 0.5, 0.5], ["Te", "4i", 0.1796, 0, 0.3537], ["Te", "4i", 0.1794, 0, 0.8303]], "relaxed_in": "r²SCAN+rVV10", "starting_structure": "a calculated one from the Open Quantum Materials Database"}, "ground_state": {"method": "r²SCAN+rVV10", "program": "our DFT code", "energy_above_hull_meV_per_atom": 102, "magnetic_order": "none"}, "run_times": {"this_property": ["Our DFT code, r²SCAN+rVV10 single point with Bader charges (12 atoms, 135 k-points): 22 s on 16 vCPUs (Intel Xeon)."]}}